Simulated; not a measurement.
{"formula": "Ho4O4(BO3)Cl", "space_group": "P2_1/c", "property": "refractive index and optical absorption", "method": {"name": "r²SCAN by independent particles, moved to HSE06's gap, without excitons, local fields, phonons or spin–orbit coupling", "program": "our DFT code", "known_error": "We have no test with 4f electrons held in the core, and in our tests on 54 other crystals with direct gaps over 1.2 eV, it missed the refractive index measured below the gap by 3% on average."}, "notes": ["The 4f electrons of Ho are held in the core, so every transition from or to them is missing, and the real crystal can absorb light below these onsets.", "The onsets share the error of HSE06's gap. In our tests on 19 crystals other than halides to which it gave over 6 eV, HSE06 missed the measured gap, mostly an edge of absorption, by 0.65 eV on average, and was usually too narrow.", "The remaining notes are on the crystal's structure and ground state.", "Ho is calculated as trivalent, with its 4f electrons held in the core, so their moment and levels are left out. Its PAW file is pslibrary's, regenerated with an added f projector that was set by agreement with VASP.", "The gap in r²SCAN is usually too narrow, but the 4f levels that are left out, above all Pr's and Tb's, can really lie inside a wide gap, and make the real one narrower still."], "structure": {"cell": {"a": 8.517, "b": 7.958, "c": 12.129, "beta": 119.74}, "sites": [["Ho", "4e", 0.0701, 0.14, 0.4197], ["Ho", "4e", 0.0742, 0.6172, 0.4079], ["Ho", "4e", 0.2967, 0.124, 0.7785], ["Ho", "4e", 0.319, 0.6141, 0.7795], ["B", "4e", 0.369, 0.1317, 0.0864], ["O", "4e", 0.0395, 0.1222, 0.5971], ["O", "4e", 0.075, 0.6209, 0.5928], ["O", "4e", 0.1802, 0.1176, 0.2827], ["O", "4e", 0.1891, 0.6377, 0.2731], ["O", "4e", 0.273, 0.1096, 0.957], ["O", "4e", 0.384, 0.2086, 0.6329], ["O", "4e", 0.4385, 0.5015, 0.6671], ["Cl", "4e", 0.383, 0.6534, 0.0318]], "relaxed_in": "r²SCAN", "starting_structure": "a calculated one from the Materials Project"}, "values": {"refractive_index_at_long_wavelengths": 1.87, "electronic_permittivity": 3.49, "refractive_index_at_589_nm": 1.89, "refractive_index_at_589_nm_by_polarisation": {"at 8° from a": 1.86, "along b": 1.91, "nearly perpendicular to the ab plane": 1.91}, "birefringence_at_long_wavelengths": 0.046, "birefringence_at_589_nm": 0.049, "abbe_number": 53, "onset_of_direct_absorption_at_1_per_μm_eV": 6.59, "onset_above_band_gap_eV": 0.12, "onset_of_direct_absorption_at_10_per_μm_eV": 7.19, "direct_absorption_at_589_nm_per_μm": 0, "efficiency_of_an_ideal_solar_cell_0.5_μm_thick_by_direct_absorption_percent": 0.0}, "ground_state": {"method": "r²SCAN", "program": "our DFT code", "energy_above_hull_meV_per_atom": 0, "magnetic_order_without_4f_moments": "none"}, "notes_on_the_results": {"notes": ["Every transition is moved up by 1.04 eV, which makes the least direct gap 6.47 eV, as in HSE06. That is also its band gap.", "The transition across r²SCAN's least direct gap, at Γ, is forbidden or nearly so: its Kane energy 2|p|²/m is under 0.01 eV. The first transition at that point whose mean Kane energy is 1 eV or more lies 0.10 eV higher.", "Some polarisation reaches 1 per μm at 6.58 eV, and at 6.86 eV all of them do, a spread of 0.28 eV. The first polarisation lies at 14° from c and the last at 20° from a, 54° apart.", "Up to 13 eV, the mean ε₂, smoothed by 0.1 eV, has a peak of 5.9 at 10.2 eV."]}, "run_times": {"this_property": ["Our DFT code, HSE06 single point with band energies (52 atoms, 12 k-points, bands at 7 k-points): 13 min on 32 vCPUs (AMD EPYC).", "Our DFT code, r²SCAN single point with independent-particle optics (52 atoms, 24 k-points, 425 bands, k·p interpolation between the k-points): 2.3 min on 16 vCPUs (AMD EPYC).", "Our DFT code, r²SCAN single point with independent-particle optics (52 atoms, 24 k-points, 1 k-point for the optics, 177 empty bands): 47 s on 16 vCPUs (AMD EPYC).", "Together these used 7.5 vCPU-hours."]}}